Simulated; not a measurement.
{"formula": "PtSnSi", "space_group": "R-3m", "property": "orbital make-up of the electronic states", "method": {"name": "r²SCAN, with Löwdin's projections of the states", "program": "our DFT code", "known_error": "In our tests on 61 crystals, our DFT code and VASP agreed within 0.05 eV on a centre and 1 point on a share nine times in ten, but another choice of orbitals often changes a share by 10 to 60% of itself, and typically moves a centre by 0.1 eV, or by 0.3 for an early metal's d and 0.7 for a metal's p."}, "notes": ["Our DFT code projects the states on free atoms' orbitals, made orthogonal by Löwdin's method, and our own script averages over energy, so counts and shares are approximate.", "A shell's centre is the mean energy of the middle 80% of its filled states, over all its element's atoms, and its marks are the means around their 10% and 90% points. Its count includes its share of the bonds, so a formally empty shell has one too.", "Energies are from the Fermi level, and states are counted down to −12 eV, or −17 for Sn 5s, Sn 5p and Si 3p. A shell may have gaps between its marks, so its centre is a mean and needn't be a level. Weight in a distant band can pull a mark far out, and the centre too.", "Densities of states are of both spins, and are converged to about 5%, except beside narrow peaks and in dips. Those at the Fermi level are averaged over about 0.1 eV, so beside a steep edge they take in its tail.", "The rest of the states lies in shells that aren't named, such as most elements' outer s, or in no orbital, as between the atoms. Most metals' empty p shells aren't projected on, so their neighbours' counts and shares take in part of that weight.", "These states are calculated without spin–orbit coupling, which would split Pt 5d and Sn 5p.", "The remaining notes are on the crystal's structure and ground state.", "r²SCAN puts grey tin, the reference for Sn, about 0.1 eV per atom too far below white tin, the metal (against the real difference in Mehl et al., arXiv:2010.07168). So a metal's formation energy can be about 0.1 eV too high for each Sn atom, as our fit to measured intermetallics also finds, with a wide scatter. That changes its energy above the hull only where elemental Sn is a competing phase."], "values": {"filled_shells": {"Pt 5d": {"electrons_per_atom": 8.9, "centre_eV": -4.65, "lower_mark_eV": -6.9, "upper_mark_eV": -2.7}, "Sn 5s": {"electrons_per_atom": 1.6, "centre_eV": -6.86, "lower_mark_eV": -9.5, "upper_mark_eV": -2.3}, "Sn 5p": {"electrons_per_atom": 2.5, "centre_eV": -3.05, "lower_mark_eV": -7.7, "upper_mark_eV": -0.5}, "Si 3p": {"electrons_per_atom": 2.6, "centre_eV": -4.81, "lower_mark_eV": -9.1, "upper_mark_eV": -0.8}}, "states_at_the_fermi_level_per_eV_per_atom": 0.35, "mean_states_per_eV_per_atom_in_ranges_from_the_fermi_level": {"−1.5 to 0 eV": 0.45, "−0.3 to 0 eV": 0.37, "0 to 0.3 eV": 0.35, "0 to 1.5 eV": 0.32}, "shares_at_the_fermi_level_percent": {"Sn 5p": 37, "Si 3p": 26, "Pt 5d": 17, "Sn 5s": 5, "the rest": 15}, "states_at_the_fermi_level_per_eV_per_atom_of_its_element": {"Pt 5d": 0.18, "Sn 5s": 0.055, "Sn 5p": 0.39, "Si 3p": 0.27}}, "structure": {"cell": {"a": 3.932, "c": 26.638}, "sites": [["Pt", "6c", 0, 0, 0.1055], ["Sn", "6c", 0, 0, 0.377], ["Si", "6c", 0, 0, 0.1969]], "relaxed_in": "r²SCAN", "starting_structure": "a calculated one from the Alexandria database"}, "ground_state": {"method": "r²SCAN", "program": "our DFT code", "energy_above_hull_meV_per_atom": 32, "magnetic_order": "none"}, "notes_on_the_results": {"notes": ["Within 1.5 eV of the Fermi level the density of states, per eV and atom and averaged over about 0.1 eV, is highest (0.49) at −1.20 eV. Within 1.5 eV of the Fermi level it is lowest (0.24) at +1.40 eV."]}, "run_times": {"this_property": ["Our DFT code, r²SCAN single point with density of states (6 atoms, 11×11×11 k-mesh, 19×19×19 k-mesh for the density of states): 18 s on 16 vCPUs (AMD EPYC)."]}}